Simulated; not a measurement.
{"formula": "Cs2AuO2", "space_group": "I4/mmm", "property": "effective masses", "method": {"name": "r²SCAN+rVV10 without spin–orbit coupling or phonons, as the bare bands' conductivity masses, averaged over each edge's carriers at 300 K", "program": "The DFT code and BoltzTraP2 26.3.1", "known_error": "Our tests don't cover masses that fail their checks, or that are from a gap under 0.1 eV."}, "notes": ["Carrier masses, by BoltzTraP2 on the DFT code's bands in r²SCAN+rVV10 without spin–orbit coupling, whose gap is 0.05 eV. They are averaged over the carriers in all of a band edge's valleys at 300 K, with one relaxation time, and over magnetic domains. The figures in these notes are only a guide, and aren't given as values.", "Values are capped at 50 mₑ. A heavier mass is only rough, and the interpolation's noise can make it far too light.", "The remaining notes are on the crystal's structure and ground state.", "Where the moments lie on non-metals, the gap in r²SCAN+rVV10 can be far narrower than a hybrid functional's.", "r²SCAN+rVV10 can choose the wrong magnetic order, or give one to a crystal that really has none."], "caution": "Some of these results are doubtful; see the notes after them.", "values": {"electron_mass_mₑ": null, "hole_mass_mₑ": null}, "structure": {"cell": {"a": 4.35, "c": 14.088}, "sites": [["Cs", "4e", 0, 0, 0.347], ["Au", "2a", 0, 0, 0], ["O", "4e", 0, 0, 0.1359]], "relaxed_in": "r²SCAN+rVV10", "starting_structure": "a calculated one from the Alexandria database"}, "ground_state": {"method": "r²SCAN+rVV10", "program": "dft", "energy_above_hull_meV_per_atom": 26, "magnetic_order": "antiferromagnetic", "kind_of_order_is_decided_in_this_method": false}, "notes_on_the_results": {"notes": ["Electrons: 2.34 mₑ in the ab plane and 320 along c, with a harmonic mean of 3.50. Their density-of-states mass, with all bands and valleys, is 5.66 mₑ. At the edge's own wavevector, the next band of its spin lies 2.92 eV higher. Among the states within 0.1 eV of the edge, that vertical distance falls to about 2.79 eV.", "Holes: 2.20 mₑ in the ab plane and 57 along c, with a harmonic mean of 3.24. Their density-of-states mass, with all bands and valleys, is 4.18 mₑ. At the edge's own wavevector, the next band of its spin lies 0.33 eV lower. Among the states within 0.1 eV of the edge, that vertical distance falls to about 0.30 eV.", "The magnetic cell is twice as large as the crystal's primitive cell. That folds the bands, so the next band can be the same one, brought from another wavevector.", "With a gap under 0.1 eV the masses are unsure, since a slight error in the levels could close it, or change a light mass greatly.", "The remaining notes are on the crystal's structure and ground state.", "The magnetic order is undecided, since the lowest states are too close to rank with confidence. DFT often gives a metal weak moments that the real one lacks, so this one's may not be real.", "A distortion to a lower symmetry strains the crystal by up to 2.0%, which is averaged out in the structure that is given."]}, "run_times": {"this_property": ["r²SCAN+rVV10 single point with band energies, 4 runs (10 atoms, 360 k-points, spin-polarised): from 15 s (bands at 64 k-points) to 36 s (bands at 320 k-points) on 16 vCPUs, summing to 97 s.", "BoltzTraP2, band interpolation and Boltzmann transport (10 atoms, 6 bands, 326 irreducible k-points): 5 s on 4 vCPUs (AMD EPYC).", "Together these used 26 vCPU-minutes."]}}